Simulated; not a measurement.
{"formula": "TiTaMoRu", "space_group": "P4mm", "property": "optical response and colour of a metal", "method": {"name": "r²SCAN", "program": "dft", "known_error": "In our tests on 21 metals, its reflectance near 633 nm missed the measured one by 4 percentage points in the median, but by 19 to 28 in copper, TiN and AuAl₂, and in an earlier test by 38 in VN."}, "notes": ["The spectrum is that of independent particles, without local fields or spin–orbit coupling. The free electrons' damping isn't calculated, but taken as 0.1 eV. The transitions between bands are smeared by 0.1 eV, and their lifetimes, which would smooth peaks and dips, are left out.", "A reflectance is a flat surface's at normal incidence, and the colour is that of its mirror reflection in daylight. They and ε are means over polarisations. The film is free-standing and has that mean ε, and the sunlight is AM1.5G. The sphere is far smaller than the wavelength, and a value for a range is a mean over photon energy.", "The lowest plasmon is taken as the first energy at which ε₁ rises through zero with an ε₂ under 2, or under 5 if that zero is sharp. The strongest peak of energy loss can lie far higher. Over 8 eV ε₁ often grazes zero, so the plasmon can be many eV wide, and another zero could have counted. Its energy hasn't been tested against measurement."], "structure": {"cell": {"a": 3.144, "c": 6.329}, "sites": [["Ti", "1a", 0, 0, 0], ["Ta", "1a", 0, 0, 0.4979], ["Mo", "1b", 0.5, 0.5, 0.7534], ["Ru", "1b", 0.5, 0.5, 0.2484]], "relaxed_in": "r²SCAN", "starting_structure": "a calculated one from the Alexandria database"}, "values": {"unscreened_plasma_energy_of_free_electrons_eV": 5.72, "least_unscreened_plasma_energy_over_polarisations_eV": 5.26, "polarisation_of_plasmon_and_onset": "across c", "lowest_plasmon_eV": 11.19, "interband_onset_eV": null, "reflectance_percent": {"450 nm": 55, "550 nm": 59, "633 nm": 62, "650 nm": 61}, "permittivity_at_633_nm": {"ε1": 2.1, "ε2": 35}, "interband_ε2": {"0.5 eV": 40, "0.75 eV": 35, "1 eV": 24, "1.25 eV": 24, "1.5 eV": 31, "2 eV": 34, "3 eV": 20, "5 eV": 17}, "colour_CIELAB": {"L*": 82, "a*": 0, "b*": 4, "C*": 4}, "sunlight_absorbed_by_an_opaque_piece_percent": 39, "daylight_through_a_10_nm_film_percent": 15, "width_of_hyperbolic_range_eV": 0.0, "absorption_of_a_small_sphere_in_water_um2_per_um3": {"400 to 700 nm": 10, "700 to 1350 nm": 4.3}, "mean_interband_ε2_from_800_to_2500_nm": 29}, "ground_state": {"method": "r²SCAN", "program": "dft", "energy_above_hull_meV_per_atom": 91, "magnetic_order": "none"}, "notes_on_the_results": {"notes": ["The free electrons' plasma energy is 5.72 eV (5.9 across c and 5.3 along c). The plasmon is given for light polarised across c, where the crystal conducts best. That polarisation's ε₁ first rises through zero at 1.14 eV, but with an ε₂ of 25 that is too damped to count as a plasmon. The lowest zero that is sharp, or has little loss, is the plasmon at 11.19 eV.", "Up to 8 eV, the mean ε₂ of the transitions between bands has local peaks of 36 at 1.8 eV and 27 at 3.9 eV. For light polarised across c, the ε₂ of the transitions between bands is already over 1 at 0.3 eV, the lowest energy that is looked at, so no onset is given. A clear window, in which it stays under 1 just above the plasmon, is looked for only where the plasmon lies under 5 eV.", "At 633 nm, depending on the polarisation, it reflects 62% across c and 60% along c, a contrast of 2 points.", "The absorption of a small sphere of it in water has no strong, clear peak between 0.5 and 5 eV, but rises to 31 μm² per μm³ by 5 eV. The sphere's plasmon needs ε₁ near −3.5 and a small ε₂.", "From 1.97 eV to 2.76 eV, ε₁ is negative for one polarisation and positive for another. But to count as hyperbolic it has to be larger in size than ε₂ in both, and no such range is 0.05 eV wide. Within that stretch it comes nearest at 2.48 eV, where ε is −2.8 + 23i across c and 3.9 + 26i along c."]}, "run_times": {"this_property": ["r²SCAN single point with independent-particle optics (4 atoms, 968 k-points, 484-point k-mesh for the optics, 68 bands, k·p interpolation between the k-points): 52 s on 4 vCPUs (Intel Xeon)."]}}